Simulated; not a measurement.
{"formula": "La2Rh4SbAs3", "space_group": "P-4m2", "property": "magnetic ground state among collinear orders", "method": {"name": "r²SCAN", "program": "dft", "known_error": "On metals with no moment on V to Ni or in an f shell in our tests, it told rightly whether a magnet has a net moment or is an antiferromagnet in 4 of 7, gave moments to 7 of 18 that have no magnetic order, and made weak magnets' moments several times too large. Its competing phases and elements may have used any of our builds. Put on one zero, their energies agreed within 0.13 meV per atom in nine of ten, but about one magnetic run in fifty ended in another state."}, "notes": ["The moments are spins alone, and a site's is that within a sphere whose radius is about 0.4 of its atom's shortest bond.", "A label such as Rh1 counts that element's sites, in the structure's order.", "The values with spin–orbit coupling rest on a further run, with no atom moved and the spins started along c. All the others leave it out.", "The polarisation is averaged over about 0.1 eV.", "The magnetic orders were compared without spin–orbit coupling, which is strong on Rh, and can change which is lowest."], "caution": "Some of these results are doubtful; see the notes after them.", "structure": {"cell": {"a": 4.37, "c": 10.169}, "sites": [["La", "2g", 0, 0.5, 0.2433], ["Rh", "1a", 0, 0, 0], ["Rh", "1b", 0.5, 0.5, 0], ["Rh", "2g", 0, 0.5, 0.6304], ["Sb", "1c", 0.5, 0.5, 0.5], ["As", "1d", 0, 0, 0.5], ["As", "2g", 0, 0.5, 0.8707]], "relaxed_in": "r²SCAN", "starting_structure": "a calculated one from the Alexandria database"}, "values": {"magnetic_order": "ferromagnetic", "kind_of_order_is_decided_in_this_method": false, "net_moment_μB_per_formula_unit": 0.87, "magnetisation_T": 0.052, "site_moments_μB": {"Rh1": 0.39, "Rh2": 0.39}, "spin_polarisation_at_fermi_level_percent": 12, "with_spin_orbit": {"sizes_of_spin_moments_μB": {"Rh": {"from": 0.01, "to": 0.37}}, "net_spin_moment_μB_per_formula_unit": 0.8}, "without_it_on_the_same_k_points": {"sizes_of_spin_moments_μB": {"Rh": {"from": 0.01, "to": 0.38}}, "net_spin_moment_μB_per_formula_unit": 0.81}, "list_of_orders": [{"order": "parallel spins", "energy_meV_per_magnetic_atom": 0}, {"order": "spins opposed in none of the Rh1–Rh2 pairs at 3.09 Å and all of the Rh1–Rh1 pairs at 10.17 Å", "energy_meV_per_magnetic_atom": 0.8}, {"order": "spins opposed in half of the Rh1–Rh2 pairs at 3.09 Å and none of the Rh1–Rh1 pairs at 10.17 Å (0.2 μB on Rh)", "energy_meV_per_magnetic_atom": 13.7}]}, "ground_state": {"method": "r²SCAN", "program": "dft", "energy_above_hull_meV_per_atom": 62}, "notes_on_the_results": {"notes": ["By their coarse meshes of k-points, the list's energies can be several meV off.", "The magnetic order is undecided, since the lowest states are too close to rank with confidence. One of them has opposed spins and no net moment, and the values are for another. DFT often gives a metal weak moments that the real one lacks, so this one's may not be real.", "This is the lowest state found from 11 collinear starts. The list's distances and energies, per magnetic atom, are from rougher runs with fewer k-points, on the structure relaxed from parallel spins. With the full k-points, and relaxed only where that promised a gain, the best other state lies 0.9 meV per magnetic atom higher. The list leaves out further states, from +14.4 up. The atoms that count as magnetic here are half of the Rh."]}}